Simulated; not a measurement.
{"formula": "Y2ZrIn", "space_group": "P4/mmm", "property": "plasma frequency and Fermi velocity", "method": {"name": "r²SCAN", "program": "The DFT code and BoltzTraP2 26.3.1", "known_error": "In our tests on 28 metals, its plasma frequencies missed the measured ones by 13% in the median and were mostly too high, most of all in the magnets Fe and FeSn, at 1.7 and 2.6 times the measured."}, "notes": ["BoltzTraP2 interpolated the bands from 250 irreducible k-points. The sums over the Fermi surface are at 300 K, without spin–orbit coupling. The plasma frequency is Drude's, unscreened. All electrons are taken to have one mean free path λ, which isn't calculated. Correlations that make electrons heavier are left out.", "These are the figures of the magnetic order that is given, and can change much with that order."], "caution": "The crystal's structure or ground state is in some doubt; see the notes after the results.", "values": {"plasma_frequency_eV": 3.02, "rms_fermi_velocity_1e5_m_per_s": 3.82, "resistivity_times_mean_free_path_1e-16_ohm_m2": 21.6, "lowest_plasma_frequency_eV": 2.16, "highest_plasma_frequency_eV": 3.38, "resistivity_times_mean_free_path_along_best_axis_1e-16_ohm_m2": 17.8, "resistivity_times_mean_free_path_along_worst_axis_1e-16_ohm_m2": 37.4}, "structure": {"cell": {"a": 3.592, "c": 8.547}, "sites": [["Y", "2g", 0, 0, 0.26], ["Zr", "1c", 0.5, 0.5, 0], ["In", "1d", 0.5, 0.5, 0.5]], "relaxed_in": "r²SCAN", "starting_structure": "a calculated one from the Alexandria database"}, "ground_state": {"method": "r²SCAN", "program": "dft", "energy_above_hull_meV_per_atom": 128, "magnetic_order": "antiferromagnetic"}, "notes_on_the_results": {"notes": ["The plasma frequency is 3.38 eV in the ab plane and 2.16 along c, with a root mean square of 3.02. On their own k-mesh, these sums have 0.66 states per eV and atom at the Fermi level.", "The resistivity times λ is 17.8 × 10⁻¹⁶ Ω m² in the ab plane and 37.4 along c, with a harmonic mean of 21.6.", "The remaining notes are on the crystal's structure and ground state.", "Only some starts reach its moments, and DFT often gives such a metal moments that the real one lacks, so this one's may not be real."]}, "run_times": {"this_property": ["r²SCAN single point with band energies, 5 runs (8 atoms, 392 k-points, spin-polarised): from 16 s (bands at 250 k-points) to 44 s (bands at 320 k-points) on 16 vCPUs (Intel Xeon), summing to 2.2 min.", "BoltzTraP2, band interpolation and Boltzmann transport, 3 runs (8 atoms): from 4 s (14 bands, 50 irreducible k-points) to 4 s (16 bands, 250 irreducible k-points) on 4 vCPUs (AMD EPYC), summing to 12 s.", "Together these used 35 vCPU-minutes."]}}